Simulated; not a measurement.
{"series": "recombinative desorption, as the reaction changes (crystal: Si; face: (001)-2×1; cover of the other sites: H; site: neighbouring atoms of two dimers in one row; a guest atom: with one Sb atom as the first atom's partner in its dimer)", "what_changes": "the reaction", "about": "These values are gathered from the members' own records, and the series may have further members that aren't given here. A pair of members is compared in the methods that have both. The methods disagree on it if two put it in opposite orders, each by more than any stated margin, and it's otherwise too close to tell if one is within that margin. Signs are counted likewise. A percentage is null where the mean size is within the margin. Agreement between methods doesn't show that they're right.", "quantities": [{"quantity": "the reaction energy, in eV", "methods_and_checks": ["Plane-wave PAW DFT on slabs in the DFT code, with no zero-point terms. A learned potential proposed the structures, r²SCAN+rVV10 converged them, and any other method is a single point on those. This sort of step missed our check against measurements. Against 6 measured barriers to the desorption of H₂ from Si, Ge and diamond, and of HCl and HBr from Ge, with zero-point terms added and the lowest of our mechanisms for each, r²SCAN+rVV10 was off by 0.33 eV on average (15% of their mean size), and too high in 4. On the same structures the error was 0.34 eV (15%) in HSE06-D3(BJ), 0.43 eV (19%) in rev-vdW-DF2, 0.49 eV (21%) in RPBE. Of 8 differences over 0.3 eV between those cases, r²SCAN+rVV10 had the right sign in 8, and was off by 0.63 eV (39%) on average. Most of the references rest on desorption peaks with an assumed prefactor, and are uncertain by about 15%. The largest misses, on diamond, are each for one mechanism. RPBE has no dispersion term, so can put a state that dispersion binds, as it does a large adsorbed molecule, far too high. The methods' agreement is therefore also counted without it."], "members": [{"member": "Cl* + H* → HCl(g), at neighbouring atoms of two dimers in one row (Si–Cl and Si–H)", "r²SCAN+rVV10": 3.19, "HSE06-D3(BJ)": 3.18, "rev-vdW-DF2": 3.12, "RPBE": 2.76, "ωB97M-V": 3.55}, {"member": "H* + H* → H₂(g), at neighbouring atoms of two dimers in one row (Si–H and Si–H)", "r²SCAN+rVV10": 2.32, "HSE06-D3(BJ)": 2.34, "rev-vdW-DF2": 2.25, "RPBE": 2.1, "ωB97M-V": 2.73}], "agreement": {"margin": 0.03, "all methods but RPBE": {"on_each_member's_sign": {"agree": 2, "disagree": 0}, "on_each_pair's_order": {"agree": 1, "disagree": 0}}, "all methods": {"on_each_member's_sign": {"agree": 2, "disagree": 0}, "on_each_pair's_order": {"agree": 1, "disagree": 0}}, "HSE06-D3(BJ) against r²SCAN+rVV10": {"on_each_member's_sign": {"agree": 2, "disagree": 0}, "on_each_pair's_order": {"agree": 1, "disagree": 0}, "mean_difference": 0.005, "mean_absolute_difference_as_percent_of_the_mean_size": 0.5, "mean_absolute_difference_in_changes_between_members_as_percent_of_their_mean_size": 3.4}, "rev-vdW-DF2 against r²SCAN+rVV10": {"on_each_member's_sign": {"agree": 2, "disagree": 0}, "on_each_pair's_order": {"agree": 1, "disagree": 0}, "mean_difference": -0.07, "mean_absolute_difference_as_percent_of_the_mean_size": 2.5, "mean_absolute_difference_in_changes_between_members_as_percent_of_their_mean_size": 0.0}, "ωB97M-V against r²SCAN+rVV10": {"on_each_member's_sign": {"agree": 2, "disagree": 0}, "on_each_pair's_order": {"agree": 1, "disagree": 0}, "mean_difference": 0.385, "mean_absolute_difference_as_percent_of_the_mean_size": 14.0, "mean_absolute_difference_in_changes_between_members_as_percent_of_their_mean_size": 5.7}, "RPBE against r²SCAN+rVV10": {"on_each_member's_sign": {"agree": 2, "disagree": 0}, "on_each_pair's_order": {"agree": 1, "disagree": 0}, "mean_difference": -0.325, "mean_absolute_difference_as_percent_of_the_mean_size": 11.8, "mean_absolute_difference_in_changes_between_members_as_percent_of_their_mean_size": 24.1}}}]}